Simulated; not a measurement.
{"formula": "C14H10F2N2", "space_group": "P2_1/c", "property": "effective masses", "method": {"name": "r²SCAN+rVV10 without spin–orbit coupling or phonons, as the bare bands' conductivity masses, averaged over each edge's carriers at 300 K", "program": "The DFT code and BoltzTraP2 26.3.1"}, "notes": ["A carrier's mass is the harmonic mean over directions.", "The distance to the next band is the least at one k-point, among the states within 0.1 eV of the edge.", "The remaining notes are on the crystal's structure and ground state.", "In a crystal of molecules, the gap in r²SCAN+rVV10 was typically 35 to 45% narrower than by G₀W₀ in our tests."], "caution": "Some of these results are doubtful; see the notes after them.", "structure": {"cell": {"a": 3.684, "b": 13.521, "c": 10.727, "beta": 90.34}, "sites": [["C", "4e", 0.0641, 0.1695, 0.2648], ["C", "4e", 0.107, 0.2298, 0.7848], ["C", "4e", 0.1842, 0.1061, 0.3573], ["C", "4e", 0.2731, 0.1939, 0.8936], ["C", "4e", 0.3223, 0.0882, 0.9084], ["C", "4e", 0.3457, 0.1382, 0.4671], ["C", "4e", 0.3924, 0.2387, 0.4842], ["H", "4e", 0.0601, 0.64, 0.3193], ["H", "4e", 0.0127, 0.1777, 0.7148], ["H", "4e", 0.2139, 0.0399, 0.8356], ["H", "4e", 0.4342, 0.0851, 0.5364], ["H", "4e", 0.4782, 0.7335, 0.4321], ["N", "4e", 0.4913, 0.0511, 0.0028], ["F", "4e", 0.1408, 0.0074, 0.3406]], "relaxed_in": "r²SCAN+rVV10", "starting_structure": "a measured one from the Crystallography Open Database"}, "values": {"electron_mass_mₑ": 7.3, "electron_masses_by_direction_mₑ": {"along b": 4.5, "along c": 6.0, "along a": 48}, "electron_density_of_states_mass_mₑ": 7.9, "effective_density_of_conduction_states_at_300_K_per_cm3": 5.6e+20, "conduction_bottom_at": "Γ", "distance_to_the_next_conduction_band_eV": 0.0, "hole_mass_mₑ": 3.8, "hole_masses_by_direction_mₑ": {"along a": 1.6, "along b": 6.9, "along c": 21}, "hole_density_of_states_mass_mₑ": 3.7, "effective_density_of_valence_states_at_300_K_per_cm3": 1.8e+20, "valence_top_at": "Γ", "distance_to_the_next_valence_band_eV": 0.0}, "ground_state": {"method": "r²SCAN+rVV10", "program": "dft", "energy_above_hull_meV_per_atom": 338, "magnetic_order": "none"}, "notes_on_the_results": {"notes": ["A check of the slopes at some points suggests that the interpolation makes the electrons about 7% too light.", "The remaining notes are on the crystal's structure and ground state.", "Its volume ends 8% smaller than in the measured structure from which it began. The calculation leaves out thermal and zero-point expansion."], "on_the_method": {"known_error": "We have no test on crystals of molecules or on bands as narrow as its electrons' and holes', whose masses depend strongly on the functional, and whose real carriers often hop as small polarons."}}, "run_times": {"this_property": ["r²SCAN+rVV10 single point with band energies, 5 runs (56 atoms, 20 k-points): from 13 s (bands at 40 k-points) to 49 s (bands at 320 k-points) on 16 vCPUs, summing to 2.7 min.", "BoltzTraP2, band interpolation and Boltzmann transport (56 atoms, 5 bands, 464 irreducible k-points): 2 s on 4 vCPUs (AMD EPYC).", "Together these used 44 vCPU-minutes."]}}